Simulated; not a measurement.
{"formula": "MoSeS", "space_group": "R3m", "property": "point defect", "of": {"defect": "S on Se's site"}, "method": {"name": "r²SCAN+rVV10 supercell at one k-point, searched from several starting structures in PBEsol, corrected for its size, and set against HSE06's band edges", "program": "VASP 6.6.1, with our DFT code for the band edges and the permittivity, and pydefect 0.10.1 for the correction", "known_error": "This sort of defect wasn't checked systematically, but donors' levels deeper than 0.1 eV were 0.4 eV from measured ones on average, and anion vacancies' 0.6 eV; formation energies were 0.5 eV off for Schottky and Frenkel pairs, nearly all in halides, and a like calculation of neutral oxygen vacancies was 0.8 eV off."}, "notes": ["Charges from +2 to −2 were calculated, in a supercell of 48 atoms whose images lie 9.8 Å apart. There, at one mean-value k-point, away from Γ, VASP relaxed twelve defect structures with PBEsol, and then, with r²SCAN+rVV10, the best at each charge that the defect held. A relaxation stops, often at its first step in the second functional, once it is predicted to gain under 4 meV more in the first or 8 meV in the second, and that gain is counted. One that runs out of steps may have up to 50 meV left. The size correction (after Kumagai and Oba) uses a static permittivity of 6.6 to 16.0 by axis.", "An electron that might trap itself beside it wasn't sought. Only the nearest neighbours are listed, so longer bonds may be left out."], "caution": "The crystal's structure or ground state is in some doubt; see the notes after the results.", "values": {"host_band_gap_eV": 1.37, "stable_charges": [0], "transition_levels": [], "formation_energy_with_fermi_level_at_valence_band_top_eV": {"0": -0.05}, "formation_energy_with_fermi_level_in_mid_gap_eV": -0.05, "growth_for_these_energies": {"favours_the_defect": "most", "chemical_potentials_from_elements_at_0_K_eV": {"S": -0.35, "Se": 0.0}, "in_equilibrium_with": ["the phases into which the crystal would decompose, in its place", "solid MoS₂ from the Materials Project"]}}, "structure": {"cell": {"a": 3.24, "c": 19.014}, "sites": [["Mo", "3a", 0, 0, 0], ["Se", "3a", 0, 0, 0.4223], ["S", "3a", 0, 0, 0.2534]], "relaxed_in": "r²SCAN+rVV10", "starting_structure": "a calculated one from the Open Quantum Materials Database"}, "ground_state": {"method": "r²SCAN+rVV10", "program": "our DFT code", "energy_above_hull_meV_per_atom": 7, "magnetic_order": "none"}, "notes_on_the_results": {"notes": ["Aligned by the mean electrostatic potential, HSE06's valence-band top lies 0.24 eV below r²SCAN+rVV10's, and its conduction-band bottom 0.19 eV above r²SCAN+rVV10's, whose gap is 0.94 eV with the supercell's settings. Unless it is said below, a deep level stays put while those edges move, so its depth changes by that edge's shift.", "The defect is neutral at every Fermi level, with no level in the gap.", "At a charge of 0, it has 3 Mo at 2.40 Å, where Se had 3 Mo at 2.52 Å.", "These energies put the crystal 7 meV per atom above its competing phases of other formulas, which is within the functional's error, so it is taken as level with them, which narrows the chemical potentials' range or fixes them.", "When neutral it costs about nothing, so it mixes freely with the host.", "The remaining notes are on the crystal's structure and ground state.", "At its size, the gap in r²SCAN+rVV10 is typically 20 to 40% too narrow, by our tests, and can be under half the real one."]}, "run_times": {"this_property": ["Our DFT code, r²SCAN single point, 2 runs (3 atoms): 4 s (196 k-points) and 4 s (722 k-points) on 4 vCPUs (AMD EPYC).", "Our DFT code, r²SCAN single point with band energies, 3 runs (3 atoms): from 3 s (196 k-points, bands at 37 k-points) to 7 s (432 k-points, bands at 4 k-points) on 4 vCPUs (AMD EPYC), summing to 15 s.", "Our DFT code, HSE06 single point with band energies (3 atoms, 432 k-points, bands at 3 k-points): 31 s on 16 vCPUs (AMD EPYC).", "Our DFT code, r²SCAN DFPT Γ-point phonons, permittivity and Born charges with their ground state (3 atoms, 338 k-points, further k-points of its own for the field's response): 37 s on 4 vCPUs (AMD EPYC).", "pydefect, finite-size charge corrections, 11 runs: 2 to 3 s each on 4 vCPUs (AMD EPYC), summing to 26 s.", "Its runs, timed or not, include those on the perfect crystal, and any on an element, but not those behind its hull of competing phases."]}}